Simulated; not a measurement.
{"formula": "CoV4S8", "space_group": "P6_3/mmc", "property": "relaxed structure and formation energy", "method": {"name": "r²SCAN", "program": "dft", "known_error": "On magnetic metals in our tests, it missed measured formation enthalpies by 0.08 eV per atom and volumes by 2% on average. Its competing phases and elements may have used any of our builds. Put on one zero, their energies agreed within 0.13 meV per atom in nine of ten, but about one magnetic run in fifty ended in another state."}, "notes": ["A learned potential took the relaxation's first steps, and DFT finished it. No distortion of lower symmetry was looked for, except any that an order of spins or orbitals brings, so the crystal may be unstable against one.", "The hull is built from a list of measured and predicted phases of these elements, in the same method. Most of those were relaxed by a learned potential and then loosely by DFT, which in a few left the potential's cell as it was.", "In our tests the cohesive energies of 22 transition metals missed by 0.4 eV per atom on average, and a compound carries its elements' errors in proportion.", "A label such as V1 counts that element's sites, in the structure's order.", "r²SCAN can give a metal moments that are too large, or that the real one lacks, and can choose the wrong order."], "caution": "Some of these results are doubtful; see the notes after them.", "structure": {"cell": {"a": 6.413, "c": 11.809}, "sites": [["Co", "2a", 0, 0, 0], ["V", "2b", 0, 0, 0.25], ["V", "6h", 0.4937, 0.9874, 0.25], ["S", "4f", "1/3", "2/3", 0.1233], ["S", "12k", 0.1666, 0.3332, 0.627]], "relaxed_in": "r²SCAN", "before_relaxation": {"source": "a guess, made by putting other elements into another crystal's structure, and relaxing or resizing it with learned potentials", "space_group": "P6_3/mmc", "cell": {"a": 6.383, "c": 11.4}, "sites": [["Co", "2a", 0, 0, 0], ["V", "2b", 0, 0, 0.25], ["V", "6h", 0.4908, 0.9816, 0.25], ["S", "4f", "1/3", "2/3", 0.1175], ["S", "12k", 0.1656, 0.3312, 0.6227]]}}, "values": {"formation_energy_eV_per_atom": -1.018, "energy_above_hull_meV_per_atom": 42, "cohesive_energy_eV_per_atom": 4.64, "band_gap_eV": 0.0, "states_at_fermi_level_per_eV_per_atom": 0.05, "unenhanced_sommerfeld_coefficient_mJ_per_K2_per_mol_of_atoms": 0.12, "density_g_per_cm3": 4.1, "volume_Å3_per_atom": 16.18, "magnetic_order": "antiferromagnetic", "kind_of_order_is_decided_in_this_method": false, "net_moment_μB_per_formula_unit": 0.0, "dimensions_of_bonding": 3, "is_polar": false, "nearest_neighbours_Å": {"V–S": 2.33, "Co–S": 2.38}, "neighbours": {"Co": "6 S at 2.38 Å and 2 V at 2.95 Å [CoS₆ octahedron, angles 85 to 95°]", "V1": "6 S at 2.35 Å, 2 Co at 2.95 Å and 6 V at 3.21 Å [VS₆ trigonal prism]", "V2": "6 S (2 at 2.33 and 4 at 2.38 Å) and 6 V (2 at 3.09, 2 at 3.21 and 2 at 3.33 Å) [VS₆ trigonal prism]", "S1": "3 V at 2.33 Å", "S2": "3 V (1 at 2.35 and 2 at 2.38 Å) and 1 Co at 2.38 Å"}, "lowest_mixture_of_other_formulas": [{"formula": "V5S8", "space_group": "C2/m", "share_of_atoms": 0.8, "formation_energy_eV_per_atom": -1.2, "structure_is_from": "the Materials Project"}, {"formula": "Co3S4", "space_group": "Fd-3m", "share_of_atoms": 0.108, "formation_energy_eV_per_atom": -0.541, "structure_is_from": "the Materials Project"}, {"formula": "CoS2", "space_group": "Pa-3", "share_of_atoms": 0.092, "formation_energy_eV_per_atom": -0.46, "structure_is_from": "the Materials Project"}], "energy_above_that_mixture_meV_per_atom": 42}, "notes_on_the_results": {"notes": ["The states at the Fermi level are averaged over about 0.1 eV. Its bands overlap so little that this average may be what gives it most of them, so they and the Sommerfeld coefficient are only rough.", "Through its 6 S, Co shares faces with 2 V, and corners with 12 V. Through its 6 S, V1 shares faces with 2 Co, and edges with 6 V. Through its 6 S, V2 shares edges with 6 V, and corners with 4 Co.", "The formation energy is relative to ferromagnetic fcc Co (lower in r²SCAN than its usual form), bcc V and orthorhombic S₈.", "Another structure of this formula, one built by analogy in space group P-1, lies 21 meV per atom below the crystal. That structure has a formation energy of −1.040 eV per atom and 16.9 Å³ per atom, and is listed with 13 atoms in its primitive cell. On its own mesh of k-points, that structure's gap is zero in r²SCAN (a full calculation may find another magnetic order, and a gap that differs by about 1 eV).", "The relaxed crystal is itself among the listed phases, one built by analogy with a form of CoNb₄S₈.", "The magnetic order is undecided, since the lowest states are too close to rank with confidence.", "In its magnetic order, a distortion shifts atoms by up to 0.06 Å, which is averaged out in the structure that is given.", "Any gap is under 0.05 eV, as the valence and conduction bands touch or nearly do. They are at most 0.04 eV apart.", "Its bands, in r²SCAN, touch or overlap only slightly, and that functional can close a real gap."]}, "run_times": {"relaxation_and_ground_state": ["The learned potential PET-OMat, first guess at the structure, which DFT may not use (26 atoms): 10 s on 4 vCPUs (AMD EPYC).", "r²SCAN single point, 3 runs (26 atoms): from 19 s (108 k-points, light settings) to 25 s (32 k-points, spin-polarised) on 4 vCPUs (AMD EPYC), summing to 67 s.", "r²SCAN single point, 87 runs (spin-polarised): from 10 s to 2.7 min (both of those: 26 atoms, 108 k-points, light settings) on 16 vCPUs (AMD EPYC), summing to 73 min.", "r²SCAN relaxation, 6 runs: from 18 s (26 atoms, 144 k-points, 6 steps) to 7.0 min (26 atoms, 144 k-points, spin-polarised, 15 steps) on 16 vCPUs (AMD EPYC), summing to 12 min.", "r²SCAN single point with band energies, 2 runs (52 atoms, 160 k-points, spin-polarised): 86 s (bands at 22 k-points) and 2.5 min (bands at 84 k-points) on 16 vCPUs (AMD EPYC).", "Together these used 24 vCPU-hours."]}}